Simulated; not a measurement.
{"formula": "TlMgRu2O8", "space_group": "C2/m", "property": "relaxed structure and formation energy", "method": {"name": "r²SCAN", "program": "our DFT code", "known_error": "On oxides and halides in our tests, it missed measured formation enthalpies by 0.07 eV per atom and volumes by 1% on average. Its competing phases and elements may have used any of our builds. Put on one zero, their energies agreed within 0.13 meV per atom in nine of ten, but about one magnetic run in fifty ended in another state."}, "notes": ["A learned potential took the relaxation's first steps, and DFT finished it. No distortion of lower symmetry was looked for, except any that an order of spins or orbitals brings, so the crystal may be unstable against one.", "The values with spin–orbit coupling rest on a further run, with no atom moved and the spins started along c. All the others leave it out. In our tests on six compounds, our DFT code and VASP differed by 0.01 eV per atom on average in the coupling's effect on the formation energy.", "The hull is built from a list of measured and predicted phases of these elements, in the same method. Most of those were relaxed by a learned potential and then loosely by DFT, which in a few left the potential's cell as it was.", "In our tests the cohesive energies of 22 transition metals missed by 0.4 eV per atom on average, and a compound carries its elements' errors in proportion.", "Without spin–orbit coupling, which lowers free atoms of Tl, Pb, Bi and Po, the cohesive energy is too high.", "The states at the Fermi level are averaged over about 0.1 eV.", "A label such as O1 counts that element's sites, in the structure's order.", "The formation energy is relative to hcp Tl, hcp Mg, hcp Ru and O₂ molecules.", "Our list of phases has no other structure of this formula, so none was compared.", "Without a U, r²SCAN can turn an insulating oxide or halide with moments into a metal.", "The magnetic orders were compared without spin–orbit coupling, which is strong on Ru, and can change which is lowest.", "r²SCAN can give a metal moments that are too large, or that the real one lacks, and can choose the wrong order."], "structure": {"cell": {"a": 8.714, "b": 5.79, "c": 7.8, "beta": 94.96}, "sites": [["Tl", "2a", 0, 0, 0], ["Mg", "2c", 0, 0, 0.5], ["Ru", "4i", 0.3791, 0, 0.7098], ["O", "4i", 0.2343, 0, 0.5419], ["O", "4i", 0.3154, 0, 0.9134], ["O", "8j", 0.0107, 0.2476, 0.3084]], "relaxed_in": "r²SCAN", "before_relaxation": {"source": "a calculated one from the Alexandria database", "space_group": "C2/m", "cell": {"a": 9.151, "b": 5.852, "c": 7.967, "beta": 92.87}, "sites": [["Tl", "2a", 0, 0, 0], ["Mg", "2c", 0, 0, 0.5], ["Ru", "4i", 0.3677, 0, 0.7115], ["O", "4i", 0.2224, 0, 0.5573], ["O", "4i", 0.306, 0, 0.9166], ["O", "8j", 0.0254, 0.2473, 0.3115]]}}, "values": {"formation_energy_eV_per_atom": -1.187, "energy_above_hull_meV_per_atom": 124, "cohesive_energy_eV_per_atom": 4.45, "band_gap_eV": 0.0, "states_at_fermi_level_per_eV_per_atom": 0.3, "unenhanced_sommerfeld_coefficient_mJ_per_K2_per_mol_of_atoms": 0.72, "density_g_per_cm3": 4.73, "volume_Å3_per_atom": 16.34, "magnetic_order": "ferromagnetic", "kind_of_order_is_decided_in_this_method": true, "net_moment_μB_per_formula_unit": 3.0, "formation_energy_with_spin_orbit_eV_per_atom": -1.172, "band_gap_with_spin_orbit_eV": 0.0, "states_at_fermi_level_with_spin_orbit_per_eV_per_atom": 0.3, "dimensions_of_bonding": 3, "is_polar": false, "nearest_neighbours_Å": {"Ru–O": 1.73, "Mg–O": 2.04, "Tl–O": 2.79}, "neighbours": {"Tl": "10 O (4 at 2.79, 2 at 2.89 and 4 at 3.35 Å)", "Mg": "6 O (2 at 2.04 and 4 at 2.08 Å) [MgO₆ octahedron]", "Ru": "4 O (1 at 1.73, 1 at 1.74 and 2 at 1.76 Å) [RuO₄ tetrahedron, angles 107 to 115°]", "O1": "1 Ru at 1.74 Å and 1 Mg at 2.04 Å", "O2": "1 Ru at 1.73 Å and 3 Tl (1 at 2.89 and 2 at 3.35 Å)", "O3": "1 Ru at 1.76 Å, 1 Mg at 2.08 Å and 1 Tl at 2.79 Å"}, "shortest_distances_of_other_pairs_Å": {"Mg–Ru": 3.53, "Tl–Ru": 3.77, "Tl–Mg": 3.9}, "lowest_mixture_of_other_formulas": [{"formula": "MgRu2O6", "space_group": "P4_2/mnm", "share_of_atoms": 0.75, "formation_energy_eV_per_atom": -1.529, "structure_is_from": "OQMD"}, {"formula": "Tl2O3", "space_group": "Ia-3", "share_of_atoms": 0.208, "formation_energy_eV_per_atom": -0.783, "structure_is_from": "the Materials Project"}, {"formula": "O2", "space_group": "C2/m", "share_of_atoms": 0.042, "formation_energy_eV_per_atom": -0.028, "structure_is_from": "the Materials Project"}], "energy_above_that_mixture_meV_per_atom": 124}, "notes_on_the_results": {"notes": ["Through its 10 O, Tl shares edges with 6 Tl, 2 Mg and 4 Ru, and corners with 2 Ru. Through its 6 O, Mg shares edges with 2 Tl, and corners with 6 Ru. Through its 4 O, Ru shares edges with 2 Tl, and corners with 1 Tl and 3 Mg."]}, "run_times": {"relaxation_and_ground_state": ["The learned potential PET-MAD, first guess at the structure, which DFT may not use (12 atoms): 20 s on 4 vCPUs (Intel Xeon).", "Our DFT code, r²SCAN single point, 2 runs (12 atoms): 14 s (144 k-points, light settings) and 27 s (48 k-points, spin-polarised) on 4 vCPUs (Intel Xeon).", "Our DFT code, r²SCAN single point, 18 runs (spin-polarised, light settings): from 6 s (12 atoms, 196 k-points) to 43 s (48 atoms, 48 k-points) on 16 vCPUs, summing to 6.0 min.", "Our DFT code, r²SCAN relaxation, 7 runs (spin-polarised): from 18 s (24 atoms, 256 k-points, 2 steps) to 4.4 min (48 atoms, 128 k-points, 2 steps) on 16 vCPUs, summing to 10 min.", "Our DFT code, r²SCAN single point with band energies, 2 runs (12 atoms, 512 k-points, spin-polarised): 14 s (bands at 27 k-points) and 52 s (bands at 327 k-points) on 16 vCPUs.", "Our DFT code, r²SCAN single point with density of states (12 atoms, 108 k-points, 864-point k-mesh for the density of states, spin-polarised): 24 s on 16 vCPUs (Intel Xeon).", "Our DFT code, r²SCAN+SOC single point with density of states (12 atoms, 108 k-points, 864-point k-mesh for the density of states): 98 s on 16 vCPUs (Intel Xeon).", "Together these used 5.3 vCPU-hours."]}}